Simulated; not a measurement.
{"formula": "Ba(OH)Br", "space_group": "P6_3mc", "property": "Bader charges", "method": {"name": "r²SCAN, with Bader's analysis of the density", "program": "our DFT code", "known_error": "In our tests on over 100 crystals, our DFT code's and VASP's mean charges of an element differed by 0.01 e in the median, and by about 0.3 e at most, in perchlorates, where our DFT code's match a calculation with all the electrons."}, "notes": ["A Bader charge is not an oxidation state: in a salt it's usually smaller, and in an alloy it also counts how the atoms share the space.", "Our own script averages the atoms' charges, and gives any maximum of the density on a bond between two like atoms of a non-metal or metalloid to those atoms.", "The remaining notes are on the crystal's structure and ground state.", "The gap in r²SCAN is typically 20 to 30% too narrow, by our tests."], "caution": "The crystal's structure or ground state is in some doubt; see the notes after the results.", "structure": {"cell": {"a": 4.477, "c": 10.965}, "sites": [["Ba", "2b", "1/3", "2/3", 0], ["O", "2a", 0, 0, 0.0598], ["H", "2a", 0, 0, 0.148], ["Br", "2b", "1/3", "2/3", 0.3047]], "relaxed_in": "r²SCAN", "starting_structure": "a calculated one from the Open Quantum Materials Database"}, "values": {"mean_charges_e": {"Ba": 1.6, "O": -1.35, "H": 0.54, "Br": -0.8}, "mean_basin_volumes_Å3": {"Ba": 27.1, "O": 19.9, "H": 3.4, "Br": 43.2}}, "ground_state": {"method": "r²SCAN", "program": "our DFT code", "energy_above_hull_meV_per_atom": 18, "magnetic_order": "none"}, "notes_on_the_results": {"notes": ["The remaining notes are on the crystal's structure and ground state.", "The crystal lies 18 meV per atom above another structure of this formula, one from the Materials Project in space group Pnma."]}, "run_times": {"this_property": ["Our DFT code, r²SCAN single point with Bader charges (8 atoms, 324 k-points): 12 s on 4 vCPUs (Intel Xeon)."]}}